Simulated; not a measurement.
{"formula": "Cs4AgAuAs2", "space_group": "C2/m", "property": "Mössbauer parameters", "of": {"nucleus": "197Au"}, "method": {"name": "r²SCAN+rVV10", "program": "dft", "known_error": "Those of linear gold(I) were 11 to 38% too small, and those of square-planar gold(III) up to 1.9 mm/s off, most of all where the measured one is near zero."}, "notes": ["Spin–orbit coupling is left out, which can move the gradients at and beside Au. In our tests it moved some heavy elements' by next to nothing, and Bi's in Bi₂Se₃ by over half.", "The line was fitted to shifts from −1.47 to +2.45 mm/s, so one outside that range may be further off."], "caution": "The crystal's structure or ground state is in some doubt; see the notes after the results.", "structure": {"cell": {"a": 7.983, "b": 11.017, "c": 6.422, "beta": 90.19}, "sites": [["Cs", "8j", 0.1493, 0.329, 0.7481], ["Ag", "2a", 0, 0, 0], ["Au", "2c", 0, 0, 0.5], ["As", "4i", 0.2428, 0, 0.748]], "relaxed_in": "r²SCAN+rVV10", "starting_structure": "a calculated one from the Open Quantum Materials Database"}, "values": {"sites": {"Au": {"isomer_shift_mm_per_s": null, "quadrupole_splitting_mm_per_s": -5.58, "Vzz_1e21_V_per_m2": -52.6, "asymmetry": 0.01, "Vzz_axis": "towards a neighbouring As"}}}, "ground_state": {"method": "r²SCAN+rVV10", "program": "dft", "energy_above_hull_meV_per_atom": 0, "magnetic_order": "none"}, "notes_on_the_results": {"notes": ["The parameters are for atoms at rest. Velocities are for the γ ray of 77.3 keV. The splitting has the sign of eQVzz, for the ground level's tabulated quadrupole moment Q of +547 mb (Stone, IAEA, INDC(NDS)-0833, 2021).", "At Au the isomer shift comes out as +3.89 mm/s.", "By Löwdin's projections in the DFT code, Au's d orbitals hold 9.67 electrons, and dxy + dx²−y² − (dxz + dyz)/2 − dz² is +0.16, with z along the axis of Vzz. These counts move charge from anions to cations, so they compare only between sites with like neighbours, and to about 0.03 electron. A positive imbalance makes Vzz more positive, but uneven p orbitals, which aren't counted, often outweigh it.", "The isomer shift is against a source in Pt, from the density at the nucleus by a straight line that is fitted to the measured shifts of 12 sites. It misses those by nearly a fifth of their range, so the shift isn't given as a value.", "The remaining notes are on the crystal's structure and ground state.", "At its size, the gap in r²SCAN+rVV10 is typically 20 to 40% too narrow, by our tests, and can be under half the real one."]}, "run_times": {"this_property": ["r²SCAN+rVV10 single point with electric field gradients (8 atoms, 144 k-points): 33 s on 4 vCPUs (Intel Xeon).", "r²SCAN+rVV10 single point (8 atoms, 144 k-points): 42 s on 4 vCPUs (Intel Xeon).", "Together these used 5.0 vCPU-minutes."]}}